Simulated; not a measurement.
{"formula": "Mn2Zr3Se8", "space_group": "C2/m", "property": "effective masses", "method": {"name": "r²SCAN+rVV10 without spin–orbit coupling or phonons, as the bare bands' conductivity masses, averaged over each edge's carriers at 300 K", "program": "The DFT code and BoltzTraP2 26.3.1", "known_error": "We have no test on magnets, whose masses depend strongly on the functional."}, "notes": ["A carrier's mass is the harmonic mean over directions.", "The distance to the next band is the least at one k-point, among the states within 0.1 eV of the edge.", "The moments are held in their order, which a real crystal may have lost at 300 K. Another order, even of nearly the same energy, can halve or double a heavy mass.", "The remaining notes are on the crystal's structure and ground state.", "Without a U, the gap in r²SCAN+rVV10 of a compound with moments on an open d shell can be several times too narrow.", "r²SCAN+rVV10 can choose the wrong magnetic order, or give one to a crystal that really has none."], "caution": "Some of these results are doubtful; see the notes after them.", "structure": {"cell": {"a": 13.296, "b": 7.658, "c": 6.62, "beta": 110.38}, "sites": [["Mn", "4i", 0.2524, 0, 0.4919], ["Zr", "2a", 0, 0, 0], ["Zr", "4h", 0, 0.2607, 0.5], ["Se", "4i", 0.1245, 0, 0.7567], ["Se", "4i", 0.3741, 0, 0.2542], ["Se", "8j", 0.125, 0.2455, 0.2543]], "relaxed_in": "r²SCAN+rVV10", "starting_structure": "a calculated one from the Alexandria database"}, "values": {"electron_mass_mₑ": 0.49, "electron_masses_by_direction_mₑ": {"along b": 0.27, "at 28° from the normal to the ab plane": 0.5, "at 6° from [10−1]": 2.4}, "electron_density_of_states_mass_mₑ": 0.64, "effective_density_of_conduction_states_at_300_K_per_cm3": 1.3e+19, "distance_to_the_next_conduction_band_of_its_spin_eV": 0.06, "hole_mass_mₑ": 0.75, "hole_masses_by_direction_mₑ": {"along b": 0.43, "at 5° from the normal to the bc plane": 1.1, "at 5° from c": 1.4}, "hole_density_of_states_mass_mₑ": 0.8, "effective_density_of_valence_states_at_300_K_per_cm3": 1.8e+19, "distance_to_the_next_valence_band_of_its_spin_eV": 0.1}, "ground_state": {"method": "r²SCAN+rVV10", "program": "dft", "energy_above_hull_meV_per_atom": 51, "magnetic_order": "antiferromagnetic"}, "notes_on_the_results": {"notes": ["The gap of these bands, 0.60 eV, is well under HSE06's, 1.15, so a light band's mass is probably too light.", "The real crystal may be a metal, without these band edges.", "The magnetic cell is twice as large as the crystal's primitive cell. That folds the bands, so the next band can be the same one, brought from another wavevector.", "The remaining notes are on the crystal's structure and ground state.", "The crystal's relaxation moved far from the starting structure."]}, "run_times": {"this_property": ["r²SCAN+rVV10 single point with band energies, 6 runs (26 atoms, 72 k-points, spin-polarised): from 53 s (bands at 33 k-points) to 3.6 min (bands at 320 k-points) on 16 vCPUs (AMD EPYC), summing to 17 min.", "BoltzTraP2, band interpolation and Boltzmann transport (26 atoms, 16 bands, 664 irreducible k-points): 20 s on 4 vCPUs (AMD EPYC).", "Together these used 4.6 vCPU-hours."]}}